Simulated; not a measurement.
{"formula": "NiAu5Zn6", "space_group": "Immm", "property": "plasma frequency and Fermi velocity", "method": {"name": "r²SCAN", "program": "The DFT code and BoltzTraP2 26.3.1", "known_error": "In our tests on 28 metals, its plasma frequencies missed the measured ones by 13% in the median and were mostly too high, most of all in the magnets Fe and FeSn, at 1.7 and 2.6 times the measured."}, "notes": ["The sums over the Fermi surface are at 300 K, without spin–orbit coupling. The plasma frequency is Drude's, unscreened. All electrons are taken to have one mean free path λ, which isn't calculated. Correlations that make electrons heavier are left out."], "caution": "Some of these results are doubtful; see the notes after them.", "structure": {"cell": {"a": 4.392, "b": 6.177, "c": 13.242}, "sites": [["Ni", "2a", 0, 0, 0], ["Au", "2d", 0.5, 0, 0.5], ["Au", "4i", 0, 0, 0.3316], ["Au", "4j", 0.5, 0, 0.1724], ["Zn", "4h", 0, 0.2717, 0.5], ["Zn", "8l", 0, 0.2384, 0.1565]], "relaxed_in": "r²SCAN", "starting_structure": "a calculated one from the Alexandria database"}, "values": {"plasma_frequency_eV": 7.75, "rms_fermi_velocity_1e5_m_per_s": 11.2, "resistivity_times_mean_free_path_1e-16_ohm_m2": 9.48, "lowest_plasma_frequency_eV": 7.34, "highest_plasma_frequency_eV": 8.03, "resistivity_times_mean_free_path_along_best_axis_1e-16_ohm_m2": 8.93, "resistivity_times_mean_free_path_along_worst_axis_1e-16_ohm_m2": 10.5}, "ground_state": {"method": "r²SCAN", "program": "dft", "energy_above_hull_meV_per_atom": 32, "magnetic_order": "none"}, "notes_on_the_results": {"notes": ["The plasma frequency is 8.03 eV along a, 7.87 along b and 7.34 along c, with a root mean square of 7.75. On their own k-mesh, these sums have 0.28 states per eV and atom at the Fermi level.", "The resistivity times λ is 8.93 × 10⁻¹⁶ Ω m² along a, 9.17 along b and 10.5 along c, with a harmonic mean of 9.48.", "A check of the slopes at some points suggests that the interpolation makes the plasma frequency about 4% too low.", "The remaining notes are on the crystal's structure and ground state.", "The crystal's relaxation began in space group C2/m with 12 atoms in the primitive cell, and ended within 0.03 Å of the higher symmetry of space group Immm."]}, "run_times": {"this_property": ["r²SCAN single point with band energies, 15 runs (12 atoms, 243 k-points): from 12 s (bands at 121 k-points) to 42 s (bands at 1,295 k-points) on 16 vCPUs (AMD EPYC), summing to 8.0 min.", "BoltzTraP2, band interpolation and Boltzmann transport, 4 runs (12 atoms, 7 bands): from 11 s (121 irreducible k-points) to 32 s (2,342 irreducible k-points) on 4 vCPUs (AMD EPYC), summing to 72 s.", "BoltzTraP2, band interpolation and Boltzmann transport (12 atoms, 7 bands, 7,774 irreducible k-points): 2.7 min on 32 vCPUs (Intel Xeon).", "Together these used 3.6 vCPU-hours."]}}